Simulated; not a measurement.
{"formula": "CoGe2F6", "space_group": "C2/c", "property": "band gap", "method": {"name": "HSE06, without phonons or spin–orbit coupling", "program": "dft", "known_error": "In our tests on 44 magnetic insulators of 3d metals, HSE06 missed the measured gap, mostly an edge of absorption, by 0.7 eV on average, and was usually too wide."}, "notes": ["The least direct gap is taken within one spin.", "HSE06's band edges were sought on its k-mesh, at points where the ground state's bands lie at or near their edges, and where its own levels pointed to a narrower gap. So a place that symmetry doesn't fix is usually taken from those bands, and is only rough.", "Excitations within a partly filled d shell can absorb light far below this gap.", "Coordinates of k are in the reciprocal axes of the conventional cell.", "The remaining notes are on the crystal's structure and ground state.", "r²SCAN+U can choose the wrong magnetic order, or give one to a crystal that really has none."], "caution": "The crystal's structure or ground state is in some doubt; see the notes after the results.", "values": {"band_gap_eV": 5.03, "gap_type": "indirect, but nearly direct", "valence_top_at": "near k = (0.6, 0, 0.19)", "conduction_bottom_at": "zone-boundary point k = (0, 1, 0)", "least_direct_gap_eV": 5.04, "least_direct_gap_at": "near k = (0.6, 0, 0.19)", "sizes_of_the_largest_moments_within_atomic_spheres_μB": {"Co": 2.66}}, "structure": {"cell": {"a": 9.169, "b": 11.004, "c": 5.476, "beta": 105.49}, "sites": [["Co", "4e", 0, 0.0704, 0.25], ["Ge", "8f", 0.1526, 0.3711, 0.141], ["F", "8f", 0.1074, 0.3701, 0.4518], ["F", "8f", 0.1188, 0.0658, 0.6206], ["F", "8f", 0.1381, 0.2007, 0.1487]], "relaxed_in": "r²SCAN+U (U = 2.3 eV on Co)", "starting_structure": "a calculated one from the Alexandria database"}, "ground_state": {"method": "r²SCAN+U", "program": "dft", "energy_above_hull_meV_per_atom": 113, "band_gap_eV": 3.88, "magnetic_order": "ferromagnetic", "kind_of_order_is_decided_in_this_method": false}, "notes_on_the_results": {"notes": ["Both edges belong to the minority spin.", "The remaining notes are on the crystal's structure and ground state.", "The magnetic order is undecided, since the lowest states are too close to rank with confidence."]}, "run_times": {"this_property": ["HSE06 single point with band energies (18 atoms, 24 k-points, bands at 5 k-points, spin-polarised): 70 s on 16 vCPUs (AMD EPYC)."]}}